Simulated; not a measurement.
{"what": "The least recoil energy that knocks AlBr₃ off a surface, as in sputtering and in the ion step of plasma atomic layer etching", "surface": "bare Al(110), then modified (added Br: 12 in the cell, or 13.3 per nm²)", "kick": "It's given to the group AlBr₃, led by its Al, along the outward normal. All its atoms get the same velocity, whereas a real collision usually hits one. Of a recoil of the Al alone, only 10% would be the motion of the group as a whole, so its threshold could be quite different.", "series": "Other records change the material, its ending, the modifier, its coverage, the kicked atoms or the angle.", "method": "Born–Oppenheimer molecular dynamics in plane-wave PAW DFT, with r²SCAN in VASP, a cutoff of 400 eV and no dipole correction. It has a shifted 2×2 mesh, Gaussian smearing of 0.2 eV, whose free energy it follows, and the PAW files Al and Br.", "search": "The kicked atoms are given one common velocity, and the rest start still, at 0 K. Velocity Verlet moves them on VASP's forces, with no thermostat and a time step that keeps each move under about 0.1 Å. As bonds stretch, the electrons are solved again from spin-polarised starts, and a lower state is taken. A trial near the threshold then goes back to about where that state became the lower. The energy that it still gains is added to the outward motion of the kicked atoms and their ligands. A trial ends once the leading atom has turned back, or has come clear, with whatever it carries, by 2.5 Å more than the covalent radii's sum and at least 4 Å, or by 0.8 Å less once it's over the whole slab and pulled by under 0.2 eV/Å. One that does neither in 1.6 ps or 700 steps, or that nears the slab's next image, counts as not leaving. One that is clear counts as leaving if it has energy to spare. That is its kinetic energy along the normal, less the binding that remains and the numerical drift of the total energy, of which a hot molecule, or one with atoms that weren't kicked, is charged only its rise's share. The binding comes from the slab and the fragment calculated apart, each neutral and as it stands. Kicks are tried until one that takes it off and one that doesn't lie within 6%. That assumes that a stronger kick never does less, which can fail where the atom runs into others or can take them with it. Where that seemed likely, a weaker kick was tried too.", "limits": "This is one site and one direction, and counts only the first flight. What leaves is taken to be neutral, and the electrons stay in their lowest state that was found. Their total spin is free to change, which a real flight may be too quick for, and would then cost more. There are no vibrations, which would spread the threshold, and no spin–orbit coupling, which would lower it for a heavy open-shell atom. It isn't the ion energy at which sputtering begins, since an ion passes on only part of its energy, and that has to be turned outwards.", "check_against_measurements": "Three thresholds in r²SCAN were checked against electron-beam damage. A threshold's largest part is the energy to free an atom, which was checked by 24 elements' cohesive energies, without zero-point or spin–orbit terms. In r²SCAN those are a mean of 0.36 eV (6%) off, and the differences between elements 0.51 eV (25%), of which 94% have the right sign. The three thresholds meet the marks that were set beforehand, but those differences miss theirs, of 20%, so a comparison between elemental solids is rough. Al's own cohesive energy is 3.61 eV, 6.5% over the measured one (Kittel, 2005). Its bonds to other elements weren't checked.", "slab": "Al₆₄Br₁₂, over 90 Å². The slab was cut from the bulk crystal, with 8 atomic layers. The lowest 3 are held at the bulk's places. The modified layer is the lowest, in r²SCAN+rVV10 in our DFT code, of those that learned potentials proposed after 12,861 trial structures. A plasma leaves a layer that is less ordered, and often thicker. Its lattice is r²SCAN+rVV10's, from our DFT code. Its free atoms were relaxed in r²SCAN in VASP, to a largest force of 0.04 eV/Å.", "threshold_in_r²SCAN": {"eV": 1.77, "between_eV": [1.745, 1.801], "found": "as the middle of those two kicks, to within 1.6%", "the_Al_leaves_just_above_it_as": "AlBr₃", "ratio_to_the_frozen_removal_energy": 1.29}, "the_kicked_atoms": {"about": "In r²SCAN, before the kick. Bonds are judged by distance, up to 1.25 times the covalent radii's sum, but none is counted between a compound's cations, and only one for an H on a non-metal. Bader's charges scatter by about 0.1 e between like atoms.", "kicked_mass_Da": 266.7, "depth_of_the_Al_under_the_highest_atom_Å": 1.63, "bonds_to_the_rest_Å": {"Al–Br": [2.49]}, "bonds_within_the_group_Å": {"Al–Br": [2.25, 2.25, 2.33]}, "in_the_way": "Going straight, a kicked Br would pass 2.16 Å from Br 75. They're 3.74 Å apart at rest, and their covalent radii sum to 2.40.", "Bader_charges_e": {"the_kicked_Al": 2.28, "the_whole_group": -0.03, "mean_of_the_atoms_that_hold_it": {"Br": -0.78}}}, "frozen_removal_energy": {"about": "The energy to take the kicked atoms far away with every atom frozen, theirs and the slab's, as single points on the r²SCAN structure. The slab and the free atoms are each neutral, and each the lowest that a few starting spins led to. The other methods start from r²SCAN's electronic states, and only rVV10 has long-range dispersion. Nothing relaxes, so it's more than a desorption energy.", "eV": {"r²SCAN": 1.38, "r²SCAN+rVV10": 1.99, "PBEsol": 1.33, "RPBE": 0.34}, "the_methods": "agree that it costs energy", "spread_eV": 1.65, "spread_%_of_r²SCAN's": 120.1, "moments_in_r²SCAN_μB": {"free AlBr₃": 0, "the slab that is left": 0.0}}, "trials_in_r²SCAN": [{"kick_eV": 1.228, "outcome": "the Al was still attached when the time ran out", "after_fs": 1601, "steps_calculated": 413, "highest_rise_of_the_group's_centre_Å": 4.05, "drift_of_the_total_energy_%_of_the_kick": -16.9}, {"kick_eV": 1.585, "outcome": "the Al was still attached when the time ran out", "after_fs": 1601, "steps_calculated": 413, "highest_rise_of_the_group's_centre_Å": 4.81, "drift_of_the_total_energy_%_of_the_kick": -15.2}, {"kick_eV": 1.69, "outcome": "AlBr₃ comes clear, but would fall back", "after_fs": 1410, "steps_calculated": 364, "highest_rise_of_the_group's_centre_Å": 5.71, "kinetic_energy_along_the_normal_eV": 0.0, "binding_that_remains_eV": 0.08, "spare_eV": -0.05, "drift_of_the_total_energy_%_of_the_kick": -1.8}, {"kick_eV": 1.745, "outcome": "AlBr₃ hadn't come clear when the time ran out, though any bonds to the slab were stretched far or broken", "after_fs": 1601, "steps_calculated": 413, "highest_rise_of_the_group's_centre_Å": 5.68, "drift_of_the_total_energy_%_of_the_kick": -7.6}, {"kick_eV": 1.801, "outcome": "AlBr₃ leaves", "after_fs": 1344, "steps_calculated": 347, "highest_rise_of_the_group's_centre_Å": 5.97, "binding_that_remains_eV": 0.07, "spare_eV": 0.03, "drift_of_the_total_energy_%_of_the_kick": -4.4}, {"kick_eV": 2.047, "outcome": "AlBr₃ leaves", "after_fs": 748, "steps_calculated": 194, "highest_rise_of_the_group's_centre_Å": 5.05, "binding_that_remains_eV": 0.1, "spare_eV": 0.3, "drift_of_the_total_energy_%_of_the_kick": -10.3}, {"kick_eV": 2.225, "outcome": "AlBr₃ leaves", "after_fs": 701, "steps_calculated": 182, "highest_rise_of_the_group's_centre_Å": 5.29, "binding_that_remains_eV": 0.12, "spare_eV": 0.33, "drift_of_the_total_energy_%_of_the_kick": -4.8}], "the_slowest_flight_that_left": {"about": "In r²SCAN, after the kick of 1.801 eV. The rise, the kinetic energy and the pull are along the normal, for the centre of mass of the kicked atoms with any ligands that hung on them, less any that have broken away. Their moment is that within the PAW spheres, which hold only part of it.", "columns": ["fs", "rise_Å", "kinetic_energy_eV", "the_cell's_potential_energy_eV", "pull_back_eV_per_Å", "moment_μB"], "rows": [[46.82, 0.52, 1.58, 0.14, 0.79, 0.0], [97.46, 1.03, 1.16, 0.39, 0.84, 0.0], [155.9, 1.52, 0.83, 0.51, 0.51, 0.0], [222.13, 2.0, 0.68, 0.6, 0.22, 0.0], [296.15, 2.5, 0.61, 0.65, 0.22, 0.0], [377.96, 3.02, 0.5, 0.78, 0.25, 0.0], [463.67, 3.52, 0.42, 0.77, 0.12, 0.0], [557.17, 4.01, 0.35, 0.82, 0.22, 0.0], [666.25, 4.5, 0.2, 0.78, 0.4, 0.0], [825.97, 5.0, 0.11, 0.89, 0.12, 0.0], [1044.14, 5.5, 0.05, 0.79, 0.07, 0.0]], "hardest_pull_eV_per_Å": 0.91, "at_a_rise_of_Å": 0.92, "as_AlBr₃_comes_clear": {"angle_from_the_normal_deg": 76, "kinetic_energy_of_its_sideways_motion_eV": 0.39, "kinetic_energy_of_its_rotation_and_vibration_eV": 0.13, "kinetic_energy_of_the_slab_eV": 0.26, "largest_move_of_an_atom_of_the_slab_Å": 2.97}}, "tests_of_the_method": {"The frozen removal energy in r²SCAN on a shifted 3×4 mesh": {"eV": 1.4, "difference_eV": 0.03, "difference_%": 2.0}}, "structure": {"about": "In Å, with atoms counted from 0.", "cell": [[11.281, 0.0, 0.0], [0.0, 7.977, 0.0], [0.0, 0.0, 29.4]], "symbols": ["Al", "Al", "Al", "Al", "Al", "Al", "Al", "Al", "Al", "Al", "Al", "Al", "Al", "Al", "Al", "Al", "Al", "Al", "Al", "Al", "Al", "Al", "Al", "Al", "Al", "Al", "Al", "Al", "Al", "Al", "Al", "Al", "Al", "Al", "Al", "Al", "Al", "Al", "Al", "Al", "Al", "Al", "Al", "Al", "Al", "Al", "Al", "Al", "Al", "Al", "Al", "Al", "Al", "Al", "Al", "Al", "Al", "Al", "Al", "Al", "Al", "Al", "Al", "Al", "Br", "Br", "Br", "Br", "Br", "Br", "Br", "Br", "Br", "Br", "Br", "Br"], "positions": [[1.41, 1.994, 2.0], [1.41, 5.983, 2.0], [4.23, 1.994, 2.0], [4.23, 5.983, 2.0], [7.051, 1.994, 2.0], [7.051, 5.983, 2.0], [9.871, 1.994, 2.0], [9.871, 5.983, 2.0], [2.82, 3.988, 3.41], [2.82, 0.0, 3.41], [5.64, 3.988, 3.41], [5.64, 0.0, 3.41], [8.461, 3.988, 3.41], [8.461, 0.0, 3.41], [0.0, 3.988, 3.41], [0.0, 0.0, 3.41], [4.23, 5.983, 4.82], [4.23, 1.994, 4.82], [7.051, 5.983, 4.82], [7.051, 1.994, 4.82], [9.871, 5.983, 4.82], [9.871, 1.994, 4.82], [1.41, 5.983, 4.82], [1.41, 1.994, 4.82], [5.64, 0.003, 6.304], [5.63, 3.989, 6.218], [8.46, -0.001, 6.237], [8.466, 3.989, 6.299], [0.007, -0.002, 6.23], [0.0, 3.992, 6.266], [2.801, 0.005, 6.251], [2.816, 3.994, 6.254], [7.048, 1.996, 7.719], [7.047, 5.993, 7.724], [9.883, 2.013, 7.713], [9.882, 5.963, 7.712], [1.4, 2.008, 7.743], [1.405, 5.974, 7.745], [4.213, 1.975, 7.726], [4.218, 6.011, 7.724], [8.492, 4.008, 9.218], [8.449, 0.012, 9.093], [-0.009, 3.997, 9.239], [-0.008, -0.006, 9.105], [2.853, 3.986, 9.147], [2.775, 0.001, 9.147], [5.611, 3.996, 9.046], [5.657, 0.014, 9.249], [9.891, 5.994, 10.6], [9.886, 1.992, 10.556], [1.411, 5.902, 10.72], [1.419, 2.041, 10.68], [4.231, 6.009, 10.645], [4.246, 1.932, 10.684], [7.059, 5.947, 10.543], [7.045, 2.077, 10.548], [0.008, 0.026, 11.908], [-1.469, 12.889, 15.988], [2.77, -0.031, 11.937], [2.911, 3.948, 11.973], [1.413, -0.248, 15.888], [5.641, 4.011, 11.875], [8.525, 0.006, 11.826], [4.756, 3.644, 15.867], [1.806, 1.11, 17.618], [-1.787, 10.939, 17.067], [6.341, 4.443, 14.234], [7.19, 0.423, 13.638], [4.471, -2.682, 17.374], [2.766, -4.593, 14.525], [-2.813, 14.582, 16.62], [5.493, 1.683, 16.664], [-1.12, 12.565, 13.713], [-0.274, 0.566, 14.487], [3.271, 15.378, 14.454], [0.787, -2.366, 16.768]], "held_atoms": [0, 1, 2, 3, 4, 5, 6, 7, 8, 9, 10, 11, 12, 13, 14, 15, 16, 17, 18, 19, 20, 21, 22, 23], "kicked_atoms": [57, 65, 70, 72], "direction_of_the_kick": [0, 0, 1], "moves_of_over_0.2_Å_by_the_end_of_the_trial_at_1.801_eV": {"Al 57": [3.47, 2.81, 5.73], "Al 60": [-0.39, -0.03, -0.19], "Al 63": [0.0, 0.54, 0.03], "Br 64": [-2.14, 0.43, -2.02], "Br 65": [6.0, 4.55, 4.6], "Br 66": [0.09, -0.76, -0.02], "Br 67": [0.29, -0.52, 0.23], "Br 68": [1.02, 0.91, -0.8], "Br 69": [-0.03, 0.77, 0.07], "Br 70": [3.78, 2.9, 4.29], "Br 71": [-1.03, 0.8, 0.68], "Br 72": [1.85, 1.7, 9.12], "Br 73": [0.13, -2.45, 0.02], "Br 74": [-0.18, 0.86, -0.04], "Br 75": [1.19, 1.46, 0.88]}}, "run_times": ["r²SCAN relaxation in VASP (76 atoms): 891 s on 32 vCPUs (AMD EPYC).", "single point in VASP (r²SCAN), 8 runs (72 to 76 atoms): 131 to 699 s each on 32 vCPUs (AMD EPYC, Intel Xeon).", "single points of a free atom or molecule in VASP, in several spin states (r²SCAN), 5 runs (4 atoms): 63 to 84 s each on 16 vCPUs (AMD EPYC, Intel Xeon).", "a leg of a r²SCAN trajectory in VASP, 10 runs (76 atoms): 1,411 to 9,077 s each on 32 vCPUs (AMD EPYC, Intel Xeon).", "single points in VASP (r²SCAN, r²SCAN+rVV10, PBEsol, RPBE), 2 runs (72 to 76 atoms): 197 to 275 s each on 32 vCPUs (AMD EPYC, Intel Xeon).", "single points of a free atom or molecule in VASP, in several spin states (r²SCAN, r²SCAN+rVV10, PBEsol, RPBE) (4 atoms): 83 s on 16 vCPUs (AMD EPYC).", "r²SCAN single point in VASP, with Bader's charges by critic2 (76 atoms): 258 s on 32 vCPUs (AMD EPYC)."]}